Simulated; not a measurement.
{"formula": "KTlBaCl6", "space_group": "P-31c", "property": "orbital make-up of the electronic states", "method": {"name": "r²SCAN+rVV10, with Löwdin's projections of the states", "program": "our DFT code", "known_error": "In our tests on 61 crystals, our DFT code and VASP agreed within 0.05 eV on a centre and 1 point on a share nine times in ten, but another choice of orbitals often changes a share by 10 to 60% of itself, and typically moves a centre by 0.1 eV, or by 0.3 for an early metal's d and 0.7 for a metal's p."}, "notes": ["Our DFT code projects the states on free atoms' orbitals, made orthogonal by Löwdin's method, and our own script averages over energy, so counts and shares are approximate.", "A shell's centre is the mean energy of the middle 80% of its filled states, over all its element's atoms, and its marks are the means around their 10% and 90% points. Its count includes its share of the bonds, so a formally empty shell has one too.", "Energies are from the valence-band top, and states are counted down to −17 eV. A shell may have gaps between its marks, so its centre is a mean and needn't be a level. Weight in a distant band can pull a mark far out, and the centre too.", "The shares of the highest filled and the lowest empty state are means over any states that are degenerate with them. Those within 0.3 eV can differ, since a flatter band nearby can outweigh that state.", "The rest of the states lies in shells that aren't named, such as most elements' outer s, or in no orbital, as between the atoms. Most metals' empty p shells aren't projected on, so their neighbours' counts and shares take in part of that weight.", "The empty d shell of Ba is projected on for the shares, and not for the counts.", "The d shell of Ba is wide enough to take in part of the neighbours' states, so its weight in the filled states can be too high.", "These states are calculated without spin–orbit coupling, which would split Ba 5p and Tl 6p.", "The remaining notes are on the crystal's structure and ground state.", "The gap of a halide in r²SCAN+rVV10 is typically 25 to 35% too narrow, by our tests."], "values": {"filled_shells": {"K 3p": {"electrons_per_atom": 6.0, "centre_eV": -11.05, "lower_mark_eV": -11.1, "upper_mark_eV": -11.0}, "Tl 6s": {"electrons_per_atom": 1.0, "centre_eV": -5.46, "lower_mark_eV": -12.6, "upper_mark_eV": -4.8}, "Tl 6p": {"electrons_per_atom": 1.3, "centre_eV": null, "lower_mark_eV": null, "upper_mark_eV": -2.0}, "Ba 5p": {"electrons_per_atom": 6.0, "centre_eV": -10.51, "lower_mark_eV": -10.9, "upper_mark_eV": -10.3}, "Cl 3p": {"electrons_per_atom": 5.6, "centre_eV": -0.93, "lower_mark_eV": -2.5, "upper_mark_eV": -0.2}}, "shares_within_0.3_eV_of_the_valence_band_top_percent": {"Cl 3p": 98, "Ba 5d": 1, "the rest": 1}, "shares_within_0.3_eV_of_the_conduction_band_bottom_percent": {"Tl 6s": 45, "Cl 3p": 45, "Ba 5d": 3, "the rest": 7}, "shares_of_the_highest_filled_state_percent": {"Cl 3p": 99, "the rest": 1}, "shares_of_the_lowest_empty_state_percent": {"Tl 6s": 40, "Cl 3p": 40, "Ba 5d": 2, "the rest": 18}}, "structure": {"cell": {"a": 7.509, "c": 11.942}, "sites": [["K", "2b", 0, 0, 0], ["Tl", "2c", "1/3", "2/3", 0.25], ["Ba", "2d", "2/3", "1/3", 0.25], ["Cl", "12i", 0.0477, 0.3827, 0.1254]], "relaxed_in": "r²SCAN+rVV10", "starting_structure": "a calculated one from the Alexandria database"}, "ground_state": {"method": "r²SCAN+rVV10", "program": "our DFT code", "energy_above_hull_meV_per_atom": 69, "magnetic_order": "none"}, "notes_on_the_results": {"notes": ["Part of Tl 6p lies far down, among the s bands, which pull its lower mark down to −13.5 eV, and can pull its centre too, which comes out at −6.51 eV, so neither is given as a value.", "The highest energy at which K 3p holds most of the states is −11.02 eV, and the next band begins 0.40 eV above that. The highest energy at which Ba 5p holds most of the states is −10.42 eV, and the next band begins 0.60 eV above that."]}, "run_times": {"this_property": ["Our DFT code, r²SCAN+rVV10 single point with density of states, 2 runs (18 atoms, 48 k-points, 405-point k-mesh for the density of states): 45 to 49 s each on 16 vCPUs (Intel Xeon).", "Of these, the runs added for the analysis of the shells (methods run: r²SCAN+rVV10) used 12 vCPU-minutes.", "Of these, the runs added for the analysis of the band edges (methods run: r²SCAN+rVV10) used 13 vCPU-minutes.", "A calculation may also rest on runs that weren't added for it."]}}